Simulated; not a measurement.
{"formula": "LuScO3", "space_group": "P6_3cm", "property": "Bader charges", "method": {"name": "r²SCAN, with Bader's analysis of the density", "program": "our DFT code", "known_error": "In our tests on over 100 crystals, our DFT code's and VASP's mean charges of an element differed by 0.01 e in the median, and by about 0.3 e at most, in perchlorates, where our DFT code's match a calculation with all the electrons."}, "notes": ["A Bader charge is not an oxidation state: in a salt it's usually smaller, and in an alloy it also counts how the atoms share the space.", "Our own script averages the atoms' charges, and gives any maximum of the density on a bond between two like atoms of a non-metal or metalloid to those atoms.", "The remaining notes are on the crystal's structure and ground state.", "The gap in r²SCAN is typically 20 to 30% too narrow, by our tests."], "values": {"mean_charges_e": {"Lu": 2.22, "Sc": 2.06, "O": -1.43}, "mean_basin_volumes_Å3": {"Lu": 11.8, "Sc": 9.1, "O": 14.6}}, "structure": {"cell": {"a": 6.082, "c": 12.086}, "sites": [["Lu", "2a", 0, 0, 0], ["Lu", "4b", "1/3", "2/3", 0.0393], ["Sc", "6c", 0.3336, 0, 0.2729], ["O", "2a", 0, 0, 0.3013], ["O", "4b", "1/3", "2/3", 0.2504], ["O", "6c", 0.3055, 0, 0.1037], ["O", "6c", 0.3623, 0, 0.4405]], "relaxed_in": "r²SCAN", "starting_structure": "a calculated one from the Materials Project"}, "ground_state": {"method": "r²SCAN", "program": "our DFT code", "energy_above_hull_meV_per_atom": 45, "magnetic_order": "none"}, "run_times": {"this_property": ["Our DFT code, r²SCAN single point with Bader charges (30 atoms, 108 k-points): 60 s on 4 vCPUs (AMD EPYC)."]}}